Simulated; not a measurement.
{"formula": "Tl3W2Cl9", "space_group": "P6_3/mmc", "property": "altermagnetism and spin splitting", "method": {"name": "r²SCAN+U+rVV10 (U = 3 eV on W)", "program": "dft", "known_error": "Its classing of a given order agreed with a second analysis for all 137 antiferromagnets in our tests, so it is as sure as the calculated order and structure."}, "notes": ["The values leave out spin–orbit coupling.", "The remaining notes are on the crystal's structure and ground state.", "The magnetic orders were compared without spin–orbit coupling, which is strong on W, and can change which is lowest.", "r²SCAN+U+rVV10 can choose the wrong magnetic order, or give one to a crystal that really has none."], "caution": "The crystal's structure or ground state is in some doubt; see the notes after the results.", "structure": {"cell": {"a": 6.965, "c": 17.376}, "sites": [["Tl", "2b", 0, 0, 0.25], ["Tl", "4f", "1/3", "2/3", 0.0618], ["W", "4f", "1/3", "2/3", 0.6645], ["Cl", "6h", 0.4985, 0.997, 0.25], ["Cl", "12k", 0.1688, 0.3376, 0.5863]], "relaxed_in": "r²SCAN+U+rVV10 (U = 3 eV on W)", "starting_structure": "a calculated one from the Materials Cloud three-dimensional crystals database, as copied in the data set Massive Atomic Diversity"}, "values": {"is_altermagnet": false, "largest_spin_moment_within_a_sphere_μB": 1.75, "best_other_order_less_best_altermagnet_meV_per_magnetic_atom": -4.6}, "ground_state": {"method": "r²SCAN+U+rVV10", "program": "dft", "energy_above_hull_meV_per_atom": 0, "magnetic_order": "antiferromagnetic"}, "notes_on_the_results": {"notes": ["In the calculated order, spins are opposed in all of the W–W pairs at 2.97 Å. The real crystal's pattern can be another.", "It isn't an altermagnet, since a translation takes one spin's atoms to the other's, which makes the two spins' bands the same at every k-point. Of the orders that were searched, the best altermagnet lies 4.6 meV per W higher. That compares the best order of each sort on the structure and k-points of the search's rougher runs, and so leaves out what each gains by relaxing.", "The remaining notes are on the crystal's structure and ground state.", "The crystal's relaxation began in space group P6_3/m with 28 atoms in the primitive cell, and ended within 0.03 Å of the higher symmetry of space group P6_3/mmc.", "The lowest calculated mixture of competing phases rests on the fitted energy of W, with which that metal's compounds are usually off by 0.1 eV for each of its atoms, and seldom by over 0.3. Alloys and other metal-rich compounds of W are left out in r²SCAN+U+rVV10, and one of them might lower the mixture.", "A U works against bonds between atoms of Mo or W, and favours moments in their place. In this crystal, atoms of Mo or W have moments, and their polyhedra share edges or faces. Not all such neighbours really bond. But if these do, their moments, their couplings and the gap may be false, and a form with shorter bonds may be more stable.", "The ground state's band edges weren't searched for again with spin–orbit coupling, so its gap with that may be too wide.", "The gap in r²SCAN+U+rVV10 may be too narrow, but a U on Mo or W can also open a gap in a crystal that is really a metal."]}}